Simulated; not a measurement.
{"formula": "Ca2ScTaO6", "space_group": "P2_1/c", "property": "refractive index and optical absorption", "method": {"name": "r²SCAN by independent particles, moved to HSE06's gap, without excitons, local fields, phonons or spin–orbit coupling", "program": "dft", "known_error": "In our tests on 54 crystals with direct gaps over 1.2 eV, it missed the refractive index measured below the gap by 3% on average, while Abbe numbers were about a quarter too high, and absorption near the edge was often only half the measured."}, "notes": ["The onsets share the error of HSE06's gap. In our tests on 35 oxides of early transition metals to which it gave over 4 eV, HSE06's gap was always wider than the measured one, mostly an edge of absorption, by 1.0 eV on average.", "The remaining notes are on the crystal's structure and ground state.", "In a wide-gap oxide of Ti, V, Nb, Ta, Mo or W, the gap in r²SCAN is typically 0 to 15% below the measured edge of absorption, by our tests."], "caution": "Some of these results are doubtful; see the notes after them.", "values": {"refractive_index_at_long_wavelengths": 2.0, "electronic_permittivity": 4.01, "refractive_index_at_589_nm": 2.04, "refractive_index_at_589_nm_by_polarisation": {"at 53° from c": 2.03, "along b": 2.05, "at 18° from a": 2.05}, "birefringence_at_long_wavelengths": 0.013, "birefringence_at_589_nm": 0.015, "abbe_number": 36, "onset_of_direct_absorption_at_1_per_μm_eV": 5.56, "onset_above_band_gap_eV": 0.1, "onset_of_direct_absorption_at_10_per_μm_eV": 5.77, "direct_absorption_at_589_nm_per_μm": 0, "efficiency_of_an_ideal_solar_cell_0.5_μm_thick_by_direct_absorption_percent": 0.0}, "structure": {"cell": {"a": 5.487, "b": 5.655, "c": 9.586, "beta": 124.97}, "sites": [["Ca", "4e", 0.2612, 0.0507, 0.7486], ["Sc", "2a", 0, 0, 0], ["Ta", "2d", 0.5, 0, 0.5], ["O", "4e", 0.1598, 0.0337, 0.2573], ["O", "4e", 0.2576, 0.6964, 0.0492], ["O", "4e", 0.3601, 0.2108, 0.0536]], "relaxed_in": "r²SCAN", "starting_structure": "a calculated one from the Materials Project"}, "ground_state": {"method": "r²SCAN", "program": "dft", "energy_above_hull_meV_per_atom": 0, "magnetic_order": "none"}, "notes_on_the_results": {"notes": ["Every transition is moved up by 1.12 eV, which makes the least direct gap 5.46 eV, as in HSE06. That is also its band gap.", "The transition across r²SCAN's least direct gap, at Γ, is weak: its Kane energy 2|p|²/m is 0.48 eV, as a mean over polarisations. The first transition at that point whose mean Kane energy is 1 eV or more lies 0.23 eV higher.", "Some polarisation reaches 1 per μm at 5.51 eV, and at 5.62 eV all of them do, a spread of 0.11 eV. The first polarisation lies along b and the last nearly perpendicular to the bc plane, 90° apart.", "Up to 12 eV, the mean ε₂, smoothed, has peaks of 5.9 at 7.0 eV, 6.1 at 7.8 eV and 6.0 at 9.6 eV.", "Spin–orbit coupling, which is left out, narrows the least direct gap by 0.06 eV, and may move the onsets by as much."]}, "run_times": {"this_property": ["HSE06 single point with band energies (20 atoms, 24 k-points, bands at 6 k-points): 26 s on 16 vCPUs (AMD EPYC).", "r²SCAN single point with independent-particle optics, 2 runs (20 atoms, 72 k-points): 28 s (1 k-point for the optics, 73 empty bands) and 7.2 min (96 empty bands) on 4 vCPUs (AMD EPYC).", "Together these used 38 vCPU-minutes."]}}